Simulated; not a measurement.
{"material": "amorphous Ta₆₉Al₂₆Ga₅ oxide", "nominal_atomic_percent": {"Al": 8.15, "Ga": 1.57, "O": 68.65, "Ta": 21.63}, "how_its_cells_were_made": "The learned potential PET-MAD-S 1.6 cooled 6 melts of about 102 atoms (starting temperature 4100 to 4500 K) at 89 to 98 K/ps, with its pressure corrected to DFT's, to 45% of their starting temperature, and then to 300 K in a few ps. VASP, in r²SCAN+rVV10 without spin, then relaxed each glass's atoms and volume at 0 K. Springs kept the hot anions from pairing. So fast a quench leaves more disorder than a real glass has, and the composition may really crystallise or unmix.", "cell": "Number 4 of 6. One cell's values scatter about the glass's.", "atoms_in_the_cell": {"Al": 8, "Ga": 2, "O": 70, "Ta": 22}, "structure": {"method": "A learned potential's quench, last relaxed in r²SCAN+rVV10 by our DFT code.", "cubic_cell_side_angstrom": 11.455, "positions_angstrom": {"Al": [[6.58, 11.27, 8.34], [4.51, 0.26, 6.15], [6.16, 10.53, 1.47], [10.22, 2.14, 10.7], [4.71, 6.77, 3.84], [1.72, 10.97, 5.48], [8.06, 0.54, 10.97], [7.44, 5.32, 3.34]], "Ga": [[0.87, 5.41, 7.87], [0.92, 10.29, 1.4]], "O": [[5.05, 10.17, 5.48], [1.72, 3.51, 11.39], [8.82, 1.49, 3.26], [8.6, 10.46, 0.22], [0.91, 0.94, 6.07], [9.91, 8.98, 8.83], [8.19, 4.59, 7.66], [2.61, 4.98, 7.47], [9.54, 3.42, 5.39], [9.93, 1.07, 5.86], [5.22, 4.33, 0.8], [0.19, 1.27, 11.38], [8.34, 4.09, 2.41], [9.74, 0.46, 9.92], [5.79, 8.12, 3.78], [1.55, 8.76, 2.13], [8.0, 8.1, 10.89], [0.4, 5.2, 9.58], [10.83, 10.77, 2.32], [2.34, 0.01, 1.26], [7.74, 2.08, 7.05], [5.2, 6.83, 10.28], [7.14, 7.82, 8.45], [8.94, 1.73, 0.5], [4.85, 10.92, 2.56], [11.22, 2.77, 2.86], [6.59, 3.05, 10.65], [11.03, 4.54, 6.91], [7.51, 5.49, 10.91], [2.9, 11.24, 6.8], [1.33, 9.31, 5.43], [4.07, 1.72, 0.13], [5.79, 9.2, 0.46], [3.89, 4.37, 9.84], [4.85, 3.84, 6.22], [1.02, 7.03, 7.06], [1.0, 5.03, 2.15], [9.25, 2.98, 9.47], [4.24, 1.44, 4.76], [6.58, 0.62, 0.67], [7.29, 0.04, 4.98], [7.51, 6.52, 2.07], [0.64, 10.87, 8.47], [2.34, 2.22, 2.22], [3.63, 7.1, 5.23], [5.67, 5.22, 3.79], [7.28, 1.01, 9.45], [2.36, 11.3, 3.92], [5.84, 10.0, 9.33], [10.57, 3.56, 0.37], [9.52, 8.22, 1.69], [5.48, 0.75, 7.44], [10.29, 6.07, 0.37], [6.87, 2.94, 4.55], [7.95, 10.4, 7.67], [0.16, 9.81, 11.22], [5.96, 4.21, 8.62], [0.35, 2.28, 8.04], [8.26, 5.7, 4.8], [2.31, 0.96, 9.82], [3.18, 2.28, 7.79], [5.06, 2.27, 2.6], [1.08, 6.74, 4.01], [0.99, 3.33, 5.06], [7.44, 10.11, 2.72], [1.57, 6.54, 0.31], [3.61, 6.75, 2.46], [7.77, 8.74, 5.64], [3.26, 4.07, 3.86], [9.53, 7.03, 6.89]], "Ta": [[9.54, 2.73, 2.06], [8.53, 6.67, 0.54], [6.23, 8.44, 10.25], [7.59, 2.94, 8.7], [8.46, 8.6, 7.51], [6.55, 9.63, 4.57], [9.22, 5.25, 6.33], [1.84, 7.54, 5.5], [3.56, 0.75, 2.9], [8.22, 1.62, 5.18], [10.79, 10.37, 9.68], [5.04, 3.39, 4.44], [0.43, 5.01, 11.39], [1.51, 3.6, 3.26], [1.84, 6.95, 2.14], [3.99, 3.91, 7.98], [1.77, 0.96, 7.99], [5.6, 2.4, 0.74], [5.64, 4.96, 10.51], [11.13, 2.55, 6.2], [9.21, 9.97, 1.88], [1.99, 1.65, 0.09]]}}, "density": {"method": "The volume that VASP's r²SCAN+rVV10 gave after the learned potential's quench.", "known_error": "It was 4% from the measured density (root mean square) in 45 oxide glasses and dense films.", "g_per_cm3": 6.03}, "thermal_conductivity": {"method": "Calculated by the harmonic theory of Allen and Feldman, in r²SCAN+rVV10 without spin, by our plane-wave PAW DFT code. That relaxed the cell's atoms again at its volume, to 0.003 eV/Å, and found its force constants by perturbation theory, at 500 eV and Γ. They were interpolated to 4×4×4 wavevectors, with the long-ranged forces of the Born charges. A mode's diffusivity sums its couplings to the others by the heat flux, and we gave that sum's delta function a Gaussian's standard deviation of 1.1 meV, which is four spacings of the lower half of the modes. The modes have Bose–Einstein statistics, and the structure is frozen at every temperature. Anharmonicity, the long free paths of sound waves, any electrons' heat and a film's interfaces are left out.", "known_error": "It usually reads low, and it failed its check on films. For about 55 bulk oxide glasses at room temperature, it gave a median 0.8 of the measured value, and 0.65 to 1.1 for eight in ten. About a quarter of those were measured as diffusivities, which we multiplied by our own heat capacities. For 19 oxide and nitride films the median was 0.8 too, but that range was 0.5 to 1.6, and it predicted the changes between one laboratory's films no better than assuming none. In–Zn and In–Ga–Zn oxides read 0.45 to 0.75, and no oxide of Hf or Zr could be checked. Other temperatures are nearly unchecked, and the cold values can be much lower still, as Si₃N₄'s was at 100 K.", "at_300_k_w_per_m_k": 0.606, "along_x_y_and_z_at_300_k_w_per_m_k": [0.63, 0.577, 0.612], "by_temperature_w_per_m_k": {"100 K": 0.329, "150 K": 0.433, "200 K": 0.507, "250 K": 0.563, "300 K": 0.606, "400 K": 0.666, "500 K": 0.703, "600 K": 0.726}}, "dielectric_response": {"method": "Perturbation theory in r²SCAN+rVV10 by our DFT code, on a shifted 2×2×2 mesh, with the ions' part from the harmonic modes at Γ. One soft mode can dominate that part in a cell.", "known_error": "These weren't themselves checked against measurements. In 356 oxide cells both constants were a median 2% above those of a method in VASP, whose static constant erred by about 25% against measured oxides. That one was 1.6 to 1.8 times too high for five of nine films with much La or Zr, and only 0.4 to 0.6 of the four highest measured constants, those of Nb₂O₅, SrTa₂O₆, LaLuO₃ and a bismuth borate.", "electronic_dielectric_constant": 3.51, "static_dielectric_constant": 11.5, "mean_born_charges_e": {"Al": 3.2, "Ga": 3.44, "O": -2.2, "Ta": 5.53}}, "run_times": ["r²SCAN+rVV10 relaxation, perturbation theory with a field and Allen–Feldman sums in our DFT code (102 atoms): 607 s on 16 vCPUs (AMD EPYC)."]}